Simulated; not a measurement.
{"formula": "MgO", "crystal": "MgO", "space_group": "Fm-3m", "property": "how much a point defect lowers the lattice thermal conductivity", "of": {"defect": "F on O's site", "site": "4b (0.5, 0.5, 0.5)", "charge": 1, "unpaired_electrons": 0, "guest's_distance_from_that_site_in_r²SCAN_Å": 0.0, "masses_amu": {"F": 19.0, "O": 16.0}, "1e20_per_cm3_as_percent_of_the_atoms": 0.092}, "series": ["Defects on O's site in MgO, at a charge of +1, as scatterers of heat", "F on O's site in MgO, at each charge, as a scatterer of heat", "F on O's site in different crystals, at a charge of +1, as a scatterer of heat"], "method": {"programs": "VASP 6.6.1 for the forces, phono3py 4.13 for three-phonon scattering and the Boltzmann equation, FourPhonon 1.3 for four-phonon scattering, and our own scripts for the sum over the three lowest branches, isotope scattering (by Tamura's formula), relaxations, force constants and T-matrix", "steps": ["The defect's spin and starting structure were taken from a separate search of ours in VASP, among several structures.", "It was relaxed in r²SCAN in supercells of 64 and 216 sites, and from r²SCAN's structure in HSE06 and in PBEsol in 64, each at that method's own lattice constants, in a uniform background charge. Since one k-point can distort a defect in the small supercell, r²SCAN relaxed it there with 4 symmetric ones, and the force that one alone then leaves was taken out of the other two methods' relaxations. Its distances and stretching constants are given for the large supercell in r²SCAN, and for the small one in the other two.", "In each of those, force constants were calculated for the guest and its first neighbours, and for any far-moved or spin-bearing atoms and their neighbours, by moves of ±0.02 Å, with symmetry used for equivalent atoms. In r²SCAN's small supercell that was done for the nearest 19 atoms, out to about the second neighbours, and every method takes the outer ones' part from there. HSE06 and PBEsol take the change from the small supercell to the large one from r²SCAN. Further out, to about 8 Å, the change in the force constants comes from the defect's strain and the pure crystal's third-order constants.", "Each phonon's rate of scattering is the T-matrix's, which holds to all orders for one defect in an endless crystal (after Mingo and others, 2010). It's averaged over the defect's orientations, multiplied by the concentration, and added to the phonon's other rates. A rate that is given for a frequency is a weighted mean over the phonons within about 12% of it, each scaled to it as the fourth power (or within about 20% and as the square, for the pure crystal's). So near a sharp resonance it can be far from the rate at that very frequency. Mass and bonds interfere, so their separate parts don't add up to the whole. A resonance here is a frequency at which one scattering channel's phase shift rises through an odd multiple of π/2, where that channel scatters as strongly as it can. It may be sharp or very broad, and is counted only if the shift goes on by at least 0.1π before it falls back. The shifts are found with the crystal's spectrum smoothed over about 0.2% of its highest frequency, so a resonance that needs a sharper feature of that spectrum, such as a flat band's edge, isn't counted. In 200 tests on coarser grids of frequencies and wavevectors, 96% gave the same result within 3%. In the others the lowest resonance moved by up to 60%, or was found on only one grid.", "The pure crystal was relaxed in each method, at 0 K and with no thermal expansion. HSE06's was relaxed in r²SCAN with the hybrid's change in the forces and stress added, as found in a supercell of 64 atoms.", "Its harmonic force constants come from moving each atom by ±0.02 Å, in r²SCAN in a supercell of 216 atoms. HSE06's and PBEsol's are those, plus the method's own difference from r²SCAN in 64 atoms. Each supercell has one k-point, away from Γ, and a cutoff of 420 eV. The dipoles' long-range part has VASP's Born charges in PBEsol, and the electronic permittivity in r²SCAN from our DFT code. It's multiplied by 1.01 in HSE06 and 0.92 in PBEsol, as fitted to their distant force constants.", "Its third- and fourth-order constants were fitted to the forces in small, randomly shaken supercells, in r²SCAN and in PBEsol. HSE06 has no fit of its own. It takes r²SCAN's, with the third order multiplied by 0.98, the ratio of the two methods' cubic forces in one shaken supercell.", "The conductivity is the lattice's alone, with three-phonon, four-phonon and natural isotope scattering, and is a mean over directions unless one is named. Relaxation times were summed over a mesh of 29,791 wavevectors, except in the three lowest branches, which our own script summed over 6,000 distinct ones that crowd towards Γ. There the three- and four-phonon rates are interpolated, with the three-phonon ones near Γ calculated on meshes two and four times as fine. For longer waves than were calculated, both are taken to fall as the square of the frequency. What the full solution of the Boltzmann equation adds to the relaxation times' result was taken from a mesh of 9,261 wavevectors, and the tunnelling between branches was added."], "known_error": "This method missed our pass mark against measurements at 300 K. For 11 impurities that give few free carriers, r²SCAN's added thermal resistivity is typically off by a factor of 1.6, either way, where the mark was 1.5. The worst three are off by 2.5 to 3, and the conductivity itself typically by 22%. Of 21 pairs of their samples that differ clearly, 15 are in the right order. A twelfth impurity gave no result. No oxide is in that check. It's much worse for dopants that give free carriers. For five in Si, 3C-SiC and GaN, the measured added resistivity is typically four times r²SCAN's, and can be far more, probably because the carriers' own scattering is left out. So these values aren't those of a crystal with that many free carriers. The change in the force constants is cut off beyond the nearest atoms, in every method alike. Against r²SCAN's own forces for a frozen sound wave, on ten dopants, that put the bonds' part of the scattering off by about 10% in the middle of the acoustic band, and by a typical factor of 1.5 (2.7 at worst) at the lowest frequencies tested, either way. Against published calculations of 12 defects, r²SCAN's added resistivity is within 40% for nine. For three shallow dopants it's about two to four times smaller than theirs, which we haven't explained."}, "results": {"r²SCAN": {"mean_conductivity_at_300_K_without_free_carriers_W_per_m_K": {"pure": 50.4, "1e17 per cm³": 50.4, "1e18 per cm³": 50.3, "1e19 per cm³": 49.8, "1e20 per cm³": 45.8, "1e21 per cm³": 31.7}, "defects_per_cm3_that_lower_it_by": {"a tenth": 1.1e+20, "half": "over 1e21"}, "with_1e20_defects_per_cm3": {"fall_at_300_K_percent": 9.0, "added_thermal_resistivity_at_300_K_m_K_per_kW": 2.0, "conductivity_at_300_K_with_part_of_the_scattering_W_per_m_K": {"the change of mass alone": 50.2, "the change of the bonds alone": 46.0}, "other_conductivities_W_per_m_K": {"at 200 K": {"pure": 81.8, "with_defects": 71.5}, "at 400 K": {"pure": 36.0, "with_defects": 33.7}, "at 600 K": {"pure": 22.3, "with_defects": 21.4}, "with boundaries that limit free paths to 20 nm, at 300 K": {"pure": 19.7, "with_defects": 18.3}, "with boundaries that limit free paths to 100 nm, at 300 K": {"pure": 32.9, "with_defects": 29.8}, "with boundaries that limit free paths to 1000 nm, at 300 K": {"pure": 44.2, "with_defects": 39.9}}, "below_which_half_of_the_heat_is_carried_by_relaxation_times_at_300_K": {"frequency_THz": {"pure": 6.9}, "free_path_nm": {"pure": 33}}, "mean_scattering_rates_of_phonons_at_300_K_per_ns": {"2 THz": {"by_the_defects": 0.25, "by_their_mass_alone": 0.0013, "by_their_bonds_alone": 0.26, "in_the_pure_crystal": 55}, "3 THz": {"by_the_defects": 1.3, "by_their_mass_alone": 0.0062, "by_their_bonds_alone": 1.3, "in_the_pure_crystal": 140}, "4 THz": {"by_the_defects": 3.3, "by_their_mass_alone": 0.019, "by_their_bonds_alone": 3.4, "in_the_pure_crystal": 300}, "6 THz": {"by_the_defects": 11, "by_their_mass_alone": 0.09, "by_their_bonds_alone": 11, "in_the_pure_crystal": 330}, "8 THz": {"by_the_defects": 67, "by_their_mass_alone": 0.15, "by_their_bonds_alone": 53, "in_the_pure_crystal": 370}, "12 THz": {"by_the_defects": 94, "by_their_mass_alone": 12, "by_their_bonds_alone": 94, "in_the_pure_crystal": 540}}}, "lowest_resonance": {"frequency_THz": 8.1}, "the_guest's_neighbours": [{"to": "6 Mg", "distance_Å": 2.2, "stretching_constant_eV_per_Å2": -0.2}], "O's_neighbours_in_the_pure_crystal": [{"to": "6 Mg", "distance_Å": 2.1, "stretching_constant_eV_per_Å2": 1.4}], "principal_stiffnesses_against_moving_that_atom_alone_eV_per_Å2": {"F": [6.1, 6.1, 6.1], "O in the pure crystal": [12.7, 12.7, 12.7]}}, "HSE06": {"mean_conductivity_at_300_K_without_free_carriers_W_per_m_K": {"pure": 51.2, "1e17 per cm³": 51.2, "1e18 per cm³": 51.2, "1e19 per cm³": 50.6, "1e20 per cm³": 46.4, "1e21 per cm³": 31.7}, "defects_per_cm3_that_lower_it_by": {"a tenth": 1.1e+20, "half": "over 1e21"}, "with_1e20_defects_per_cm3": {"fall_at_300_K_percent": 9.4, "added_thermal_resistivity_at_300_K_m_K_per_kW": 2.0, "conductivity_at_300_K_with_part_of_the_scattering_W_per_m_K": {"the change of mass alone": 51.0, "the change of the bonds alone": 46.6}, "other_conductivities_W_per_m_K": {"at 200 K": {"pure": 83.3, "with_defects": 72.2}, "at 400 K": {"pure": 36.7, "with_defects": 34.2}, "at 600 K": {"pure": 22.6, "with_defects": 21.7}, "with boundaries that limit free paths to 20 nm, at 300 K": {"pure": 19.8, "with_defects": 18.4}, "with boundaries that limit free paths to 100 nm, at 300 K": {"pure": 33.2, "with_defects": 29.9}, "with boundaries that limit free paths to 1000 nm, at 300 K": {"pure": 44.8, "with_defects": 40.2}}, "below_which_half_of_the_heat_is_carried_by_relaxation_times_at_300_K": {"frequency_THz": {"pure": 6.8}, "free_path_nm": {"pure": 34}}, "mean_scattering_rates_of_phonons_at_300_K_per_ns": {"2 THz": {"by_the_defects": 0.31, "by_their_mass_alone": 0.0013, "by_their_bonds_alone": 0.31, "in_the_pure_crystal": 53}, "3 THz": {"by_the_defects": 1.5, "by_their_mass_alone": 0.0064, "by_their_bonds_alone": 1.6, "in_the_pure_crystal": 130}, "4 THz": {"by_the_defects": 4.1, "by_their_mass_alone": 0.02, "by_their_bonds_alone": 4.2, "in_the_pure_crystal": 290}, "6 THz": {"by_the_defects": 14, "by_their_mass_alone": 0.09, "by_their_bonds_alone": 13, "in_the_pure_crystal": 330}, "8 THz": {"by_the_defects": 69, "by_their_mass_alone": 0.15, "by_their_bonds_alone": 65, "in_the_pure_crystal": 370}, "12 THz": {"by_the_defects": 95, "by_their_mass_alone": 12, "by_their_bonds_alone": 95, "in_the_pure_crystal": 540}}}, "lowest_resonance": {"frequency_THz": 7.6}, "the_guest's_neighbours": [{"to": "6 Mg", "distance_Å": 2.2, "stretching_constant_eV_per_Å2": -0.4}], "O's_neighbours_in_the_pure_crystal": [{"to": "6 Mg", "distance_Å": 2.1, "stretching_constant_eV_per_Å2": 1.3}], "principal_stiffnesses_against_moving_that_atom_alone_eV_per_Å2": {"F": [5.8, 5.8, 5.8], "O in the pure crystal": [12.8, 12.8, 12.8]}}, "PBEsol": {"mean_conductivity_at_300_K_without_free_carriers_W_per_m_K": {"pure": 50.5, "1e17 per cm³": 50.5, "1e18 per cm³": 50.5, "1e19 per cm³": 49.9, "1e20 per cm³": 45.6, "1e21 per cm³": 30.4}, "defects_per_cm3_that_lower_it_by": {"a tenth": 1e+20, "half": "over 1e21"}, "with_1e20_defects_per_cm3": {"fall_at_300_K_percent": 9.9, "added_thermal_resistivity_at_300_K_m_K_per_kW": 2.2, "conductivity_at_300_K_with_part_of_the_scattering_W_per_m_K": {"the change of mass alone": 50.4, "the change of the bonds alone": 45.8}, "other_conductivities_W_per_m_K": {"at 200 K": {"pure": 81.1, "with_defects": 69.8}, "at 400 K": {"pure": 36.2, "with_defects": 33.6}, "at 600 K": {"pure": 22.3, "with_defects": 21.3}, "with boundaries that limit free paths to 20 nm, at 300 K": {"pure": 20.0, "with_defects": 18.5}, "with boundaries that limit free paths to 100 nm, at 300 K": {"pure": 33.5, "with_defects": 30.1}, "with boundaries that limit free paths to 1000 nm, at 300 K": {"pure": 44.8, "with_defects": 40.0}}, "below_which_half_of_the_heat_is_carried_by_relaxation_times_at_300_K": {"frequency_THz": {"pure": 6.9}, "free_path_nm": {"pure": 30}}, "mean_scattering_rates_of_phonons_at_300_K_per_ns": {"2 THz": {"by_the_defects": 0.35, "by_their_mass_alone": 0.0014, "by_their_bonds_alone": 0.35, "in_the_pure_crystal": 55}, "3 THz": {"by_the_defects": 1.7, "by_their_mass_alone": 0.007, "by_their_bonds_alone": 1.7, "in_the_pure_crystal": 150}, "4 THz": {"by_the_defects": 4.3, "by_their_mass_alone": 0.021, "by_their_bonds_alone": 4.4, "in_the_pure_crystal": 290}, "6 THz": {"by_the_defects": 16, "by_their_mass_alone": 0.1, "by_their_bonds_alone": 14, "in_the_pure_crystal": 310}, "8 THz": {"by_the_defects": 64, "by_their_mass_alone": 0.18, "by_their_bonds_alone": 65, "in_the_pure_crystal": 350}, "12 THz": {"by_the_defects": 99, "by_their_mass_alone": 10, "by_their_bonds_alone": 99, "in_the_pure_crystal": 550}}}, "lowest_resonance": {"frequency_THz": 7.5}, "the_guest's_neighbours": [{"to": "6 Mg", "distance_Å": 2.2, "stretching_constant_eV_per_Å2": -0.2}], "O's_neighbours_in_the_pure_crystal": [{"to": "6 Mg", "distance_Å": 2.1, "stretching_constant_eV_per_Å2": 1.3}], "principal_stiffnesses_against_moving_that_atom_alone_eV_per_Å2": {"F": [5.3, 5.3, 5.3], "O in the pure crystal": [11.9, 11.9, 11.9]}}}, "agreement": "At 300 K, 1e20 of these defects per cm³ lower the mean conductivity by 9% in r²SCAN, 9.4% in HSE06 and 9.9% in PBEsol. So the methods agree closely on the added resistivity, whose largest value is 1.11 times the smallest. Beside that of the O that it replaces, the guest's mean stiffness is 52% lower in r²SCAN, 55% lower in HSE06 and 55% lower in PBEsol. In every method the change of the bonds alone scatters more than that of mass. The lowest resonance is at 8.1 THz in r²SCAN, 7.6 THz in HSE06 and 7.5 THz in PBEsol.", "structure": {"host": {"cell_in_Å": {"r²SCAN": {"a": 4.193}, "HSE06": {"a": 4.197}, "PBEsol": {"a": 4.208}}, "sites_in_r²SCAN": [["Mg", "4a", 0.0, 0.0, 0.0], ["O", "4b", 0.5, 0.5, 0.5]], "starting_structure": "a measured one from the Crystallography Open Database"}, "the_guest's_place_in_r²SCAN_as_fractions_of_the_cell": [0.5, 0.5, 0.5], "nearby_atoms_in_r²SCAN_in_Å_from_the_guest_with_x_along_a_and_y_in_the_plane_of_a_and_b": [["F", 0.0, 0.0, 0.0], ["Mg", 0.0, 0.0, -2.2], ["Mg", 0.0, -2.2, 0.0], ["Mg", 2.2, 0.0, 0.0], ["Mg", 0.0, 0.0, 2.2], ["Mg", -2.2, 0.0, 0.0], ["Mg", 0.0, 2.2, 0.0], ["O", 2.07, 2.07, 0.0], ["O", -2.07, -2.07, 0.0], ["O", -2.07, 0.0, -2.07], ["O", 0.0, 2.07, -2.07], ["O", 2.07, 0.0, 2.07], ["O", 0.0, -2.07, 2.07], ["O", 2.07, -2.07, 0.0], ["O", 0.0, -2.07, -2.07], ["O", 2.07, 0.0, -2.07], ["O", -2.07, 2.07, 0.0], ["O", -2.07, 0.0, 2.07], ["O", 0.0, 2.07, 2.07]]}, "notes": {"on all the methods": ["These values are for this defect alone, spread at random, with no clusters or precipitates. The higher concentrations may be far more than the crystal can dissolve.", "A charged defect comes with free carriers or with other defects that balance its charge, and their own scattering is left out, as is any heat that carriers conduct. For a shallow dopant, the free carriers can scatter more than the dopant does.", "The charge's pull on the ions is included only within the supercell. In 16 tests in r²SCAN, carrying it on to 11 Å by Coulomb's law typically raised the added resistivity by about 10% (from −4 to +21%), so it's probably a little low here, unless other charges screen that pull. The rates at the lowest frequencies typically rose by half, and at most nearly threefold, while some others fell. In 56 more tests it moved the lowest resonance by over 10% in about a tenth, and at most by a factor of two.", "Spin–orbit coupling is left out.", "In r²SCAN, the added resistivity at 1e20 per cm³ changes by 0.73% without the finest mesh of wavevectors, by relaxation times, and by 2.9% if the second neighbours' own force constants come from the strain alone.", "The pure crystal's own force constants and scattering rates were calculated once beforehand, in 138 core-hours, which the runs below leave out.", "VASP prints its BRMIX warning once in a charged cell's first, rough run, since that starts from neutral atoms' density. That one is harmless."]}, "run_times": ["r²SCAN relaxation in VASP, 2 runs (64 to 216 atoms): 333 to 512 s each on 32 vCPUs (AMD EPYC, Intel Xeon).", "r²SCAN relaxation in VASP (64 atoms): 55 s on 16 vCPUs (AMD EPYC).", "r²SCAN force constants in VASP (64 atoms): 580 s on 16 vCPUs (Intel Xeon).", "the change in the force constants, and the supercell's stability, 4 runs: 1 to 3 s each on 4 vCPUs (AMD EPYC).", "r²SCAN force constants in VASP (216 atoms): 2,599 s on 32 vCPUs (AMD EPYC).", "the T-matrix, and the Boltzmann equation in phono3py, 3 runs: 273 to 293 s each on 16 vCPUs (Intel Xeon).", "the scattering's phase shifts, for any resonances, 3 runs: 49 to 69 s each on 16 vCPUs (AMD EPYC).", "HSE06 relaxation in VASP (64 atoms): 163 s on 16 vCPUs (AMD EPYC).", "HSE06 force constants in VASP (64 atoms): 1,009 s on 16 vCPUs (Intel Xeon).", "PBEsol relaxation in VASP (64 atoms): 36 s on 16 vCPUs (Intel Xeon).", "PBEsol force constants in VASP (64 atoms): 158 s on 16 vCPUs (AMD EPYC)."]}